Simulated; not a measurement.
{"formula": "TiV3Al2C2", "space_group": "P3m1", "property": "plasma frequency and Fermi velocity", "method": {"name": "r²SCAN", "program": "The DFT code and BoltzTraP2 26.3.1", "known_error": "In our tests on 28 metals, its plasma frequencies missed the measured ones by 13% in the median and were mostly too high, most of all in the magnets Fe and FeSn, at 1.7 and 2.6 times the measured."}, "notes": ["BoltzTraP2 interpolated the bands from 236 irreducible k-points. The sums over the Fermi surface are at 300 K, without spin–orbit coupling. The plasma frequency is Drude's, unscreened. All electrons are taken to have one mean free path λ, which isn't calculated. Correlations that make electrons heavier are left out."], "values": {"plasma_frequency_eV": 3.21, "rms_fermi_velocity_1e5_m_per_s": 2.98, "resistivity_times_mean_free_path_1e-16_ohm_m2": 16.1, "lowest_plasma_frequency_eV": 1.76, "highest_plasma_frequency_eV": 3.73, "resistivity_times_mean_free_path_along_best_axis_1e-16_ohm_m2": 12.3, "resistivity_times_mean_free_path_along_worst_axis_1e-16_ohm_m2": 41.6}, "structure": {"cell": {"a": 2.919, "c": 13.302}, "sites": [["Ti", "1a", 0, 0, 0], ["V", "1a", 0, 0, 0.3344], ["V", "1b", "1/3", "2/3", 0.5012], ["V", "1b", "1/3", "2/3", 0.8249], ["Al", "1a", 0, 0, 0.6629], ["Al", "1b", "1/3", "2/3", 0.1729], ["C", "1c", "2/3", "1/3", 0.4176], ["C", "1c", "2/3", "1/3", 0.9079]], "relaxed_in": "r²SCAN", "starting_structure": "a calculated one, made by putting other elements into a structure from the Materials Project or the Crystallography Open Database and relaxing it with the learned potential PET-OMat"}, "ground_state": {"method": "r²SCAN", "program": "dft", "energy_above_hull_meV_per_atom": 5, "magnetic_order": "none"}, "notes_on_the_results": {"notes": ["The plasma frequency is 3.73 eV in the ab plane and 1.76 along c, with a root mean square of 3.21. On their own k-mesh, these sums have 0.55 states per eV and atom at the Fermi level.", "The resistivity times λ is 12.3 × 10⁻¹⁶ Ω m² in the ab plane and 41.6 along c, with a harmonic mean of 16.1."]}, "run_times": {"this_property": ["r²SCAN single point with band energies (8 atoms, 576 k-points, bands at 101 k-points): 14 s on 4 vCPUs (AMD EPYC).", "r²SCAN single point with band energies, 2 runs (8 atoms, 576 k-points): 9 s (bands at 236 k-points) and 15 s (bands at 320 k-points) on 16 vCPUs (AMD EPYC).", "BoltzTraP2, band interpolation and Boltzmann transport, 2 runs (8 atoms, 6 bands): 4 s (101 irreducible k-points) and 4 s (236 irreducible k-points) on 4 vCPUs (AMD EPYC).", "Together these used 7.9 vCPU-minutes."]}}